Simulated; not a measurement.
{"formula": "CaAlH5", "space_group": "P2_1/c", "property": "infrared spectrum", "method": {"name": "r²SCAN, from the harmonic vibrations at Γ and the Born charges", "program": "dft", "known_error": "In our tests of r²SCAN on 200 measured infrared and Raman lines of 41 crystals, half of the frequencies were within 1.6% and nine in ten within 7%, soft ones worst, but no intensity was compared with a measurement."}, "notes": ["By symmetry, the optical modes are 42Ag + 42Bg, seen in Raman spectra alone; and 41Au + 40Bu, seen in infrared spectra alone.", "Only a few kinds of bond are examined in naming a mode's motion, so it may also stretch others.", "The lines are at their harmonic, transverse frequencies. Stability away from Γ wasn't calculated. Intensities are areas, averaged over directions and for a mole of the formula as it's written. A relative one has the largest as 100, and is null where symmetry forbids the line. Brackets give the direction of the field that is absorbed. Only the main shares of the kinetic energy are given.", "The remaining notes are on the crystal's structure and ground state.", "The gap in r²SCAN is typically 20 to 30% too narrow, by our tests."], "values": {"infrared_active_lines": 81, "strongest_line_cm-1": 845, "its_intensity_km_per_mol": 2055, "total_intensity_km_per_mol": 14009, "highest_polar_longitudinal_frequency_cm-1": 1804, "lines": [{"frequency_cm-1": 90, "symmetry": "Ag", "relative_intensity": null, "raman_active": true, "kinetic_energy": "Ca 82%"}, {"frequency_cm-1": 97, "symmetry": "Ag", "relative_intensity": null, "raman_active": true, "kinetic_energy": "Ca 77%, Al 20%"}, {"frequency_cm-1": 100, "symmetry": "Bg", "relative_intensity": null, "raman_active": true, "kinetic_energy": "Ca 81%, Al 16%"}, {"frequency_cm-1": 101, "symmetry": "Bu (⊥ b)", "relative_intensity": 0, "raman_active": false, "kinetic_energy": "Ca 81%, Al 16%"}, {"frequency_cm-1": 117, "symmetry": "Ag", "relative_intensity": null, "raman_active": true, "kinetic_energy": "Ca 56%, Al 39%"}, {"frequency_cm-1": 120, "symmetry": "Ag", "relative_intensity": null, "raman_active": true, "kinetic_energy": "Ca 51%, Al 44%"}, {"frequency_cm-1": 133, "symmetry": "Bg", "relative_intensity": null, "raman_active": true, "kinetic_energy": "Ca 85%"}, {"frequency_cm-1": 136, "symmetry": "Ag", "relative_intensity": null, "raman_active": true, "kinetic_energy": "Ca 72%, Al 25%"}, {"frequency_cm-1": 137, "symmetry": "Bu (⊥ b)", "relative_intensity": 0, "raman_active": false, "kinetic_energy": "Ca 50%, Al 44%"}, {"frequency_cm-1": 140, "symmetry": "Au (∥ b)", "relative_intensity": 0, "raman_active": false, "kinetic_energy": "Ca 87%"}, {"frequency_cm-1": 144, "symmetry": "Au (∥ b)", "relative_intensity": 0, "raman_active": false, "kinetic_energy": "Ca 85%"}, {"frequency_cm-1": 152, "symmetry": "Bg", "relative_intensity": null, "raman_active": true, "kinetic_energy": "Ca 88%"}, {"frequency_cm-1": 153, "symmetry": "Bu (⊥ b)", "relative_intensity": 0, "raman_active": false, "kinetic_energy": "Ca 64%, Al 33%"}, {"frequency_cm-1": 156, "symmetry": "Bg", "relative_intensity": null, "raman_active": true, "kinetic_energy": "Al 52%, Ca 40%"}, {"frequency_cm-1": 158, "symmetry": "Au (∥ b)", "relative_intensity": 0, "raman_active": false, "kinetic_energy": "Ca 86%"}, {"frequency_cm-1": 164, "symmetry": "Au (∥ b)", "relative_intensity": 0, "raman_active": false, "kinetic_energy": "Ca 70%, Al 27%"}, {"frequency_cm-1": 167, "symmetry": "Ag", "relative_intensity": null, "raman_active": true, "kinetic_energy": "Ca 80%, Al 17%"}, {"frequency_cm-1": 174, "symmetry": "Bg", "relative_intensity": null, "raman_active": true, "kinetic_energy": "Ca 76%, Al 22%"}, {"frequency_cm-1": 176, "symmetry": "Bu (⊥ b)", "relative_intensity": 0, "raman_active": false, "kinetic_energy": "Ca 82%, Al 16%"}, {"frequency_cm-1": 177, "symmetry": "Au (∥ b)", "relative_intensity": 2, "raman_active": false, "kinetic_energy": "Ca 53%, Al 43%"}, {"frequency_cm-1": 191, "symmetry": "Bg", "relative_intensity": null, "raman_active": true, "kinetic_energy": "Al 52%, Ca 42%"}, {"frequency_cm-1": 197, "symmetry": "Ag", "relative_intensity": null, "raman_active": true, "kinetic_energy": "Ca 67%, Al 29%"}, {"frequency_cm-1": 202, "symmetry": "Bu (⊥ b)", "relative_intensity": 0, "raman_active": false, "kinetic_energy": "Ca 63%, Al 30%"}, {"frequency_cm-1": 203, "symmetry": "Bg", "relative_intensity": null, "raman_active": true, "kinetic_energy": "Ca 81%"}, {"frequency_cm-1": 219, "symmetry": "Au (∥ b)", "relative_intensity": 0, "raman_active": false, "kinetic_energy": "Ca 70%, Al 26%"}, {"frequency_cm-1": 229, "symmetry": "Bu (⊥ b)", "relative_intensity": 8, "raman_active": false, "kinetic_energy": "Ca 47%, Al 46%"}, {"frequency_cm-1": 231, "symmetry": "Bg", "relative_intensity": null, "raman_active": true, "kinetic_energy": "Ca 56%, Al 35%"}, {"frequency_cm-1": 233, "symmetry": "Au (∥ b)", "relative_intensity": 0, "raman_active": false, "kinetic_energy": "Al 61%, Ca 26%"}, {"frequency_cm-1": 237, "symmetry": "Ag", "relative_intensity": null, "raman_active": true, "kinetic_energy": "Al 65%, Ca 27%"}, {"frequency_cm-1": 248, "symmetry": "Bg", "relative_intensity": null, "raman_active": true, "kinetic_energy": "Al 81%"}, {"frequency_cm-1": 250, "symmetry": "Ag", "relative_intensity": null, "raman_active": true, "kinetic_energy": "Al 74%, Ca 18%"}, {"frequency_cm-1": 250, "symmetry": "Au (∥ b)", "relative_intensity": 0, "raman_active": false, "kinetic_energy": "Al 73%, Ca 18%"}, {"frequency_cm-1": 251, "symmetry": "Bu (⊥ b)", "relative_intensity": 2, "raman_active": false, "kinetic_energy": "Al 70%, Ca 21%"}, {"frequency_cm-1": 255, "symmetry": "Bg", "relative_intensity": null, "raman_active": true, "kinetic_energy": "Al 76%, Ca 15%"}, {"frequency_cm-1": 262, "symmetry": "Bg", "relative_intensity": null, "raman_active": true, "kinetic_energy": "Al 80%"}, {"frequency_cm-1": 269, "symmetry": "Au (∥ b)", "relative_intensity": 0, "raman_active": false, "kinetic_energy": "Al 69%, Ca 21%"}, {"frequency_cm-1": 270, "symmetry": "Bu (⊥ b)", "relative_intensity": 3, "raman_active": false, "kinetic_energy": "Al 68%, Ca 20%"}, {"frequency_cm-1": 272, "symmetry": "Au (∥ b)", "relative_intensity": 0, "raman_active": false, "kinetic_energy": "Al 83%"}, {"frequency_cm-1": 276, "symmetry": "Ag", "relative_intensity": null, "raman_active": true, "kinetic_energy": "Al 76%"}, {"frequency_cm-1": 286, "symmetry": "Bu (⊥ b)", "relative_intensity": 8, "raman_active": false, "kinetic_energy": "Al 54%, Ca 37%"}, {"frequency_cm-1": 289, "symmetry": "Ag", "relative_intensity": null, "raman_active": true, "kinetic_energy": "Al 65%, Ca 24%"}, {"frequency_cm-1": 306, "symmetry": "Au (∥ b)", "relative_intensity": 0, "raman_active": false, "kinetic_energy": "Al 79%"}, {"frequency_cm-1": 308, "symmetry": "Bg", "relative_intensity": null, "raman_active": true, "kinetic_energy": "Al 76%, H 15%"}, {"frequency_cm-1": 322, "symmetry": "Bu (⊥ b)", "relative_intensity": 0, "raman_active": false, "kinetic_energy": "Al 62%, H 23%"}, {"frequency_cm-1": 326, "symmetry": "Ag", "relative_intensity": null, "raman_active": true, "kinetic_energy": "Al 64%, Ca 25%"}, {"frequency_cm-1": 415, "symmetry": "Au (∥ b)", "relative_intensity": 0, "raman_active": false, "kinetic_energy": "H 88%"}, {"frequency_cm-1": 431, "symmetry": "Ag", "relative_intensity": null, "raman_active": true, "kinetic_energy": "H 88%"}, {"frequency_cm-1": 441, "symmetry": "Bu (⊥ b)", "relative_intensity": 1, "raman_active": false, "kinetic_energy": "H 78%, Al 20%"}, {"frequency_cm-1": 447, "symmetry": "Bg", "relative_intensity": null, "raman_active": true, "kinetic_energy": "H 86%"}, {"frequency_cm-1": 460, "symmetry": "Bg", "relative_intensity": null, "raman_active": true, "kinetic_energy": "H 88%"}, {"frequency_cm-1": 495, "symmetry": "Bu (⊥ b)", "relative_intensity": 0, "raman_active": false, "kinetic_energy": "H 91%"}, {"frequency_cm-1": 521, "symmetry": "Ag", "relative_intensity": null, "raman_active": true, "kinetic_energy": "H 96%"}, {"frequency_cm-1": 542, "symmetry": "Au (∥ b)", "relative_intensity": 3, "raman_active": false, "kinetic_energy": "H 97%"}, {"frequency_cm-1": 579, "symmetry": "Au (∥ b)", "relative_intensity": 5, "raman_active": false, "kinetic_energy": "H 95%"}, {"frequency_cm-1": 594, "symmetry": "Ag", "relative_intensity": null, "raman_active": true, "kinetic_energy": "H 95%"}, {"frequency_cm-1": 602, "symmetry": "Bu (⊥ b)", "relative_intensity": 3, "raman_active": false, "kinetic_energy": "H 98%"}, {"frequency_cm-1": 615, "symmetry": "Au (∥ b)", "relative_intensity": 2, "raman_active": false, "kinetic_energy": "H 96%"}, {"frequency_cm-1": 618, "symmetry": "Bg", "relative_intensity": null, "raman_active": true, "kinetic_energy": "H 97%"}, {"frequency_cm-1": 629, "symmetry": "Bu (⊥ b)", "relative_intensity": 13, "raman_active": false, "kinetic_energy": "H 95%"}, {"frequency_cm-1": 630, "symmetry": "Ag", "relative_intensity": null, "raman_active": true, "kinetic_energy": "H 96%"}, {"frequency_cm-1": 641, "symmetry": "Bg", "relative_intensity": null, "raman_active": true, "kinetic_energy": "H 98%"}, {"frequency_cm-1": 659, "symmetry": "Ag", "relative_intensity": null, "raman_active": true, "kinetic_energy": "H 98%"}, {"frequency_cm-1": 664, "symmetry": "Au (∥ b)", "relative_intensity": 5, "raman_active": false, "kinetic_energy": "H 98%"}, {"frequency_cm-1": 666, "symmetry": "Bu (⊥ b)", "relative_intensity": 0, "raman_active": false, "kinetic_energy": "H 97%"}, {"frequency_cm-1": 675, "symmetry": "Bg", "relative_intensity": null, "raman_active": true, "kinetic_energy": "H 95%"}, {"frequency_cm-1": 687, "symmetry": "Bg", "relative_intensity": null, "raman_active": true, "kinetic_energy": "H 96%"}, {"frequency_cm-1": 690, "symmetry": "Bu (⊥ b)", "relative_intensity": 26, "raman_active": false, "kinetic_energy": "H 95%"}, {"frequency_cm-1": 706, "symmetry": "Ag", "relative_intensity": null, "raman_active": true, "kinetic_energy": "H 95%"}, {"frequency_cm-1": 710, "symmetry": "Au (∥ b)", "relative_intensity": 18, "raman_active": false, "kinetic_energy": "H 97%"}, {"frequency_cm-1": 711, "symmetry": "Au (∥ b)", "relative_intensity": 35, "raman_active": false, "kinetic_energy": "H 95%"}, {"frequency_cm-1": 714, "symmetry": "Bu (⊥ b)", "relative_intensity": 30, "raman_active": false, "kinetic_energy": "H 96%"}, {"frequency_cm-1": 731, "symmetry": "Ag", "relative_intensity": null, "raman_active": true, "kinetic_energy": "H 96%"}, {"frequency_cm-1": 746, "symmetry": "Bg", "relative_intensity": null, "raman_active": true, "kinetic_energy": "H 97%"}, {"frequency_cm-1": 748, "symmetry": "Au (∥ b)", "relative_intensity": 0, "raman_active": false, "kinetic_energy": "H 98%"}, {"frequency_cm-1": 749, "symmetry": "Bu (⊥ b)", "relative_intensity": 74, "raman_active": false, "kinetic_energy": "H 94%"}, {"frequency_cm-1": 765, "symmetry": "Bu (⊥ b)", "relative_intensity": 21, "raman_active": false, "kinetic_energy": "H 96%"}, {"frequency_cm-1": 767, "symmetry": "Bg", "relative_intensity": null, "raman_active": true, "kinetic_energy": "H 96%"}, {"frequency_cm-1": 770, "symmetry": "Ag", "relative_intensity": null, "raman_active": true, "kinetic_energy": "H 95%"}, {"frequency_cm-1": 794, "symmetry": "Bg", "relative_intensity": null, "raman_active": true, "kinetic_energy": "H 95%"}, {"frequency_cm-1": 796, "symmetry": "Au (∥ b)", "relative_intensity": 36, "raman_active": false, "kinetic_energy": "H 94%"}, {"frequency_cm-1": 808, "symmetry": "Ag", "relative_intensity": null, "raman_active": true, "kinetic_energy": "H 97%"}, {"frequency_cm-1": 809, "symmetry": "Bu (⊥ b)", "relative_intensity": 0, "raman_active": false, "kinetic_energy": "H 98%"}, {"frequency_cm-1": 820, "symmetry": "Ag", "relative_intensity": null, "raman_active": true, "kinetic_energy": "H 98%"}, {"frequency_cm-1": 831, "symmetry": "Bg", "relative_intensity": null, "raman_active": true, "kinetic_energy": "H 97%"}, {"frequency_cm-1": 833, "symmetry": "Au (∥ b)", "relative_intensity": 7, "raman_active": false, "kinetic_energy": "H 99%"}, {"frequency_cm-1": 845, "symmetry": "Bu (⊥ b)", "relative_intensity": 100, "raman_active": false, "kinetic_energy": "H 91%"}, {"frequency_cm-1": 874, "symmetry": "Ag", "relative_intensity": null, "raman_active": true, "kinetic_energy": "H 98%"}, {"frequency_cm-1": 878, "symmetry": "Au (∥ b)", "relative_intensity": 0, "raman_active": false, "kinetic_energy": "H 97%"}, {"frequency_cm-1": 889, "symmetry": "Au (∥ b)", "relative_intensity": 8, "raman_active": false, "kinetic_energy": "H 99%"}, {"frequency_cm-1": 898, "symmetry": "Ag", "relative_intensity": null, "raman_active": true, "kinetic_energy": "H 99%"}, {"frequency_cm-1": 902, "symmetry": "Bg", "relative_intensity": null, "raman_active": true, "kinetic_energy": "H 99%"}, {"frequency_cm-1": 905, "symmetry": "Bu (⊥ b)", "relative_intensity": 4, "raman_active": false, "kinetic_energy": "H 99%"}, {"frequency_cm-1": 918, "symmetry": "Ag", "relative_intensity": null, "raman_active": true, "kinetic_energy": "H 96%"}, {"frequency_cm-1": 919, "symmetry": "Au (∥ b)", "relative_intensity": 0, "raman_active": false, "kinetic_energy": "H 97%"}, {"frequency_cm-1": 928, "symmetry": "Bg", "relative_intensity": null, "raman_active": true, "kinetic_energy": "H 98%"}, {"frequency_cm-1": 948, "symmetry": "Ag", "relative_intensity": null, "raman_active": true, "kinetic_energy": "H 96%"}, {"frequency_cm-1": 950, "symmetry": "Bu (⊥ b)", "relative_intensity": 11, "raman_active": false, "kinetic_energy": "H 98%"}, {"frequency_cm-1": 972, "symmetry": "Au (∥ b)", "relative_intensity": 2, "raman_active": false, "kinetic_energy": "H 98%"}, {"frequency_cm-1": 974, "symmetry": "Bu (⊥ b)", "relative_intensity": 1, "raman_active": false, "kinetic_energy": "H 98%"}, {"frequency_cm-1": 977, "symmetry": "Bg", "relative_intensity": null, "raman_active": true, "kinetic_energy": "H 99%"}, {"frequency_cm-1": 978, "symmetry": "Bu (⊥ b)", "relative_intensity": 28, "raman_active": false, "kinetic_energy": "H 97%"}, {"frequency_cm-1": 988, "symmetry": "Bg", "relative_intensity": null, "raman_active": true, "kinetic_energy": "H 97%"}, {"frequency_cm-1": 994, "symmetry": "Ag", "relative_intensity": null, "raman_active": true, "kinetic_energy": "H 98%"}, {"frequency_cm-1": 998, "symmetry": "Bg", "relative_intensity": null, "raman_active": true, "kinetic_energy": "H 98%"}, {"frequency_cm-1": 1000, "symmetry": "Bu (⊥ b)", "relative_intensity": 7, "raman_active": false, "kinetic_energy": "H 99%"}, {"frequency_cm-1": 1004, "symmetry": "Au (∥ b)", "relative_intensity": 2, "raman_active": false, "kinetic_energy": "H 99%"}, {"frequency_cm-1": 1020, "symmetry": "Ag", "relative_intensity": null, "raman_active": true, "kinetic_energy": "H 98%"}, {"frequency_cm-1": 1022, "symmetry": "Bg", "relative_intensity": null, "raman_active": true, "kinetic_energy": "H 99%"}, {"frequency_cm-1": 1026, "symmetry": "Au (∥ b)", "relative_intensity": 2, "raman_active": false, "kinetic_energy": "H 100%"}, {"frequency_cm-1": 1028, "symmetry": "Ag", "relative_intensity": null, "raman_active": true, "kinetic_energy": "H 99%"}, {"frequency_cm-1": 1036, "symmetry": "Bu (⊥ b)", "relative_intensity": 3, "raman_active": false, "kinetic_energy": "H 99%"}, {"frequency_cm-1": 1039, "symmetry": "Au (∥ b)", "relative_intensity": 0, "raman_active": false, "kinetic_energy": "H 97%"}, {"frequency_cm-1": 1047, "symmetry": "Ag", "relative_intensity": null, "raman_active": true, "kinetic_energy": "H 99%"}, {"frequency_cm-1": 1048, "symmetry": "Bg", "relative_intensity": null, "raman_active": true, "kinetic_energy": "H 99%"}, {"frequency_cm-1": 1057, "symmetry": "Bu (⊥ b)", "relative_intensity": 0, "raman_active": false, "kinetic_energy": "H 100%"}, {"frequency_cm-1": 1057, "symmetry": "Bg", "relative_intensity": null, "raman_active": true, "kinetic_energy": "H 99%"}, {"frequency_cm-1": 1076, "symmetry": "Bu (⊥ b)", "relative_intensity": 3, "raman_active": false, "kinetic_energy": "H 98%"}, {"frequency_cm-1": 1079, "symmetry": "Au (∥ b)", "relative_intensity": 1, "raman_active": false, "kinetic_energy": "H 99%"}, {"frequency_cm-1": 1087, "symmetry": "Ag", "relative_intensity": null, "raman_active": true, "kinetic_energy": "H 100%"}, {"frequency_cm-1": 1099, "symmetry": "Bg", "relative_intensity": null, "raman_active": true, "kinetic_energy": "H 98%"}, {"frequency_cm-1": 1116, "symmetry": "Au (∥ b)", "relative_intensity": 0, "raman_active": false, "kinetic_energy": "H 99%"}, {"frequency_cm-1": 1153, "symmetry": "Au (∥ b)", "relative_intensity": 0, "raman_active": false, "kinetic_energy": "H 98%"}, {"frequency_cm-1": 1170, "symmetry": "Ag", "relative_intensity": null, "raman_active": true, "kinetic_energy": "H 99%"}, {"frequency_cm-1": 1179, "symmetry": "Bg", "relative_intensity": null, "raman_active": true, "kinetic_energy": "H 98%"}, {"frequency_cm-1": 1181, "symmetry": "Bu (⊥ b)", "relative_intensity": 5, "raman_active": false, "kinetic_energy": "H 99%"}, {"frequency_cm-1": 1262, "symmetry": "Au (∥ b)", "relative_intensity": 29, "raman_active": false, "kinetic_energy": "H 99%", "motion": "stretches Al–H"}, {"frequency_cm-1": 1264, "symmetry": "Ag", "relative_intensity": null, "raman_active": true, "kinetic_energy": "H 99%", "motion": "stretches Al–H"}, {"frequency_cm-1": 1312, "symmetry": "Bg", "relative_intensity": null, "raman_active": true, "kinetic_energy": "H 99%", "motion": "stretches Al–H"}, {"frequency_cm-1": 1317, "symmetry": "Bu (⊥ b)", "relative_intensity": 1, "raman_active": false, "kinetic_energy": "H 99%", "motion": "stretches Al–H"}, {"frequency_cm-1": 1382, "symmetry": "Bu (⊥ b)", "relative_intensity": 8, "raman_active": false, "kinetic_energy": "H 99%", "motion": "stretches Al–H"}, {"frequency_cm-1": 1389, "symmetry": "Ag", "relative_intensity": null, "raman_active": true, "kinetic_energy": "H 99%", "motion": "stretches Al–H"}, {"frequency_cm-1": 1396, "symmetry": "Bg", "relative_intensity": null, "raman_active": true, "kinetic_energy": "H 99%", "motion": "stretches Al–H"}, {"frequency_cm-1": 1413, "symmetry": "Au (∥ b)", "relative_intensity": 3, "raman_active": false, "kinetic_energy": "H 99%", "motion": "stretches Al–H"}, {"frequency_cm-1": 1423, "symmetry": "Bg", "relative_intensity": null, "raman_active": true, "kinetic_energy": "H 99%", "motion": "stretches Al–H"}, {"frequency_cm-1": 1427, "symmetry": "Au (∥ b)", "relative_intensity": 0, "raman_active": false, "kinetic_energy": "H 99%", "motion": "stretches Al–H"}, {"frequency_cm-1": 1432, "symmetry": "Ag", "relative_intensity": null, "raman_active": true, "kinetic_energy": "H 99%", "motion": "stretches Al–H"}, {"frequency_cm-1": 1435, "symmetry": "Bu (⊥ b)", "relative_intensity": 4, "raman_active": false, "kinetic_energy": "H 100%", "motion": "stretches Al–H"}, {"frequency_cm-1": 1488, "symmetry": "Bu (⊥ b)", "relative_intensity": 16, "raman_active": false, "kinetic_energy": "H 99%", "motion": "stretches Al–H"}, {"frequency_cm-1": 1489, "symmetry": "Bg", "relative_intensity": null, "raman_active": true, "kinetic_energy": "H 99%", "motion": "stretches Al–H"}, {"frequency_cm-1": 1490, "symmetry": "Au (∥ b)", "relative_intensity": 44, "raman_active": false, "kinetic_energy": "H 98%", "motion": "stretches Al–H"}, {"frequency_cm-1": 1492, "symmetry": "Ag", "relative_intensity": null, "raman_active": true, "kinetic_energy": "H 98%", "motion": "stretches Al–H"}, {"frequency_cm-1": 1499, "symmetry": "Au (∥ b)", "relative_intensity": 6, "raman_active": false, "kinetic_energy": "H 99%", "motion": "stretches Al–H"}, {"frequency_cm-1": 1500, "symmetry": "Bu (⊥ b)", "relative_intensity": 5, "raman_active": false, "kinetic_energy": "H 98%", "motion": "stretches Al–H"}, {"frequency_cm-1": 1505, "symmetry": "Ag", "relative_intensity": null, "raman_active": true, "kinetic_energy": "H 99%", "motion": "stretches Al–H"}, {"frequency_cm-1": 1506, "symmetry": "Bg", "relative_intensity": null, "raman_active": true, "kinetic_energy": "H 98%", "motion": "stretches Al–H"}, {"frequency_cm-1": 1537, "symmetry": "Ag", "relative_intensity": null, "raman_active": true, "kinetic_energy": "H 98%", "motion": "stretches Al–H"}, {"frequency_cm-1": 1548, "symmetry": "Au (∥ b)", "relative_intensity": 0, "raman_active": false, "kinetic_energy": "H 98%", "motion": "stretches Al–H"}, {"frequency_cm-1": 1564, "symmetry": "Bu (⊥ b)", "relative_intensity": 37, "raman_active": false, "kinetic_energy": "H 97%", "motion": "stretches Al–H"}, {"frequency_cm-1": 1569, "symmetry": "Bg", "relative_intensity": null, "raman_active": true, "kinetic_energy": "H 98%", "motion": "stretches Al–H"}, {"frequency_cm-1": 1575, "symmetry": "Ag", "relative_intensity": null, "raman_active": true, "kinetic_energy": "H 98%", "motion": "stretches Al–H"}, {"frequency_cm-1": 1603, "symmetry": "Ag", "relative_intensity": null, "raman_active": true, "kinetic_energy": "H 98%", "motion": "stretches Al–H"}, {"frequency_cm-1": 1605, "symmetry": "Au (∥ b)", "relative_intensity": 0, "raman_active": false, "kinetic_energy": "H 98%", "motion": "stretches Al–H"}, {"frequency_cm-1": 1608, "symmetry": "Bu (⊥ b)", "relative_intensity": 5, "raman_active": false, "kinetic_energy": "H 98%", "motion": "stretches Al–H"}, {"frequency_cm-1": 1616, "symmetry": "Bg", "relative_intensity": null, "raman_active": true, "kinetic_energy": "H 97%", "motion": "stretches Al–H"}, {"frequency_cm-1": 1617, "symmetry": "Bu (⊥ b)", "relative_intensity": 24, "raman_active": false, "kinetic_energy": "H 98%", "motion": "stretches Al–H"}, {"frequency_cm-1": 1618, "symmetry": "Bg", "relative_intensity": null, "raman_active": true, "kinetic_energy": "H 99%", "motion": "stretches Al–H"}, {"frequency_cm-1": 1634, "symmetry": "Au (∥ b)", "relative_intensity": 0, "raman_active": false, "kinetic_energy": "H 98%", "motion": "stretches Al–H"}, {"frequency_cm-1": 1685, "symmetry": "Ag", "relative_intensity": null, "raman_active": true, "kinetic_energy": "H 99%", "motion": "stretches Al–H"}, {"frequency_cm-1": 1691, "symmetry": "Au (∥ b)", "relative_intensity": 0, "raman_active": false, "kinetic_energy": "H 99%", "motion": "stretches Al–H"}, {"frequency_cm-1": 1710, "symmetry": "Bg", "relative_intensity": null, "raman_active": true, "kinetic_energy": "H 100%", "motion": "stretches Al–H"}, {"frequency_cm-1": 1712, "symmetry": "Bu (⊥ b)", "relative_intensity": 7, "raman_active": false, "kinetic_energy": "H 100%", "motion": "stretches Al–H"}, {"frequency_cm-1": 1772, "symmetry": "Bu (⊥ b)", "relative_intensity": 7, "raman_active": false, "kinetic_energy": "H 100%", "motion": "stretches Al–H"}, {"frequency_cm-1": 1777, "symmetry": "Bg", "relative_intensity": null, "raman_active": true, "kinetic_energy": "H 99%", "motion": "stretches Al–H"}, {"frequency_cm-1": 1799, "symmetry": "Ag", "relative_intensity": null, "raman_active": true, "kinetic_energy": "H 100%", "motion": "stretches Al–H"}, {"frequency_cm-1": 1804, "symmetry": "Au (∥ b)", "relative_intensity": 0, "raman_active": false, "kinetic_energy": "H 100%", "motion": "stretches Al–H"}]}, "structure": {"cell": {"a": 8.309, "b": 6.901, "c": 12.346, "beta": 128.4}, "sites": [["Ca", "4e", 0.1595, 0.2296, 0.3497], ["Ca", "4e", 0.2815, 0.7693, 0.0433], ["Al", "4e", 0.2863, 0.2196, 0.6579], ["Al", "4e", 0.3059, 0.6921, 0.3106], ["H", "4e", 0.0612, 0.2137, 0.6308], ["H", "4e", 0.111, 0.7115, 0.1395], ["H", "4e", 0.1503, 0.5639, 0.3359], ["H", "4e", 0.1957, 0.6135, 0.8373], ["H", "4e", 0.2356, 0.057, 0.5381], ["H", "4e", 0.2281, 0.0979, 0.0461], ["H", "4e", 0.3842, 0.0296, 0.7875], ["H", "4e", 0.389, 0.1444, 0.3027], ["H", "4e", 0.4531, 0.6965, 0.7759], ["H", "4e", 0.4961, 0.6951, 0.4826]], "relaxed_in": "r²SCAN", "starting_structure": "a measured one from the Crystallography Open Database"}, "ground_state": {"method": "r²SCAN", "program": "dft", "energy_above_hull_meV_per_atom": 0, "magnetic_order": "none"}, "notes_on_the_results": {"notes": ["The Born charges, as means over directions and each element's atoms, are 2.26 for Ca, 2.31 for Al and −0.91 for H. A line's dipole needn't follow from the mean Born charges, since their principal values run from −1.48 to −0.55 for H."]}, "run_times": {"this_property": ["r²SCAN DFPT Γ-point phonons, permittivity and Born charges with their ground state (56 atoms, 24 k-points, further k-points of its own for the field's response): 98 s on 16 vCPUs (AMD EPYC)."]}}